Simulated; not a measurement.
{"film": "organosilicate glass (SiCOH) with one methyl group to each Si", "gas": "Kr", "method": "Plane-wave PAW DFT in VASP 6.6.1, at Γ, in fixed periodic cells with one neutral molecule or atom of the gas. The learned potential PET-MAD-S 1.6, with D3, proposed the sites and paths, and chose the optimiser's steps. Any structure here was then relaxed on r²SCAN+rVV10's own forces, with a cutoff of 400 eV and VASP's standard PAW datasets for most non-metals. Those settings also gave the vibrations, and leave multiple bonds such as N₂'s about 1% too long. Energies are single points at those structures, with more accurate datasets and a cutoff of 600 eV, in r²SCAN+rVV10, rev-vdW-DF2, PBE0-D3(BJ) and r²SCAN. The last lacks long-range dispersion, and any of them may prefer another site or path than the first's. Spin is assumed to be absent. Energies have no zero-point or thermal term, unless they say so.", "cells": "The film is modelled by 5 periodic cells, with no surface, which were chosen from 12 for a low energy and a wide gap. Each was built from chosen groups, with no dangling bond, by Wooten, Winer and Weaire's bond switching on our own rough springs, at a chosen 1.3 g/cm³, so its chemistry is assumed, and a deposited film has more defects. The learned potential PET-MAD-S 1.6 then relaxed each, with or without a brief anneal, and kept whichever of 70 or more local disturbances lowered it, and r²SCAN+rVV10 relaxed it to zero stress. This case tried 5 of them, with their atoms relaxed again in VASP.", "check_against_measurements": "This case has no verdict of its own. r²SCAN+rVV10's medians, with zero-point energy, were compared with measurements by marks that were set beforehand. Plain, melt-quenched amorphous SiO₂ passes, against silica glass. For He, Ne, H₂, O₂, Ar and N₂ the barriers to diffusion are off by 0.11 eV (14%) on average, and the permeabilities, at 200 to 1,000 °C, by a factor of 5. With Kr too, the permeabilities' activation energies are off by 0.16 eV (19%). Ar's barriers are too high, and O₂'s and N₂'s too low. SiO₂ of ordinary density that was built by bond switching is too open: its permeabilities are about 30 times too high, and their activation energies just miss their mark of 25%. A looser set of four barriers to diffusion, whose real films may differ from these cells, is off by 44%, and misses its mark of 35%. He's in amorphous ZrSiO₄ is within 1%, and water's is too low by under 10% in SiO₂ and by about a quarter in porous SiCOH, but H₂'s in hydrogenated carbon is six times too high. Against membranes that probably have pores or defects, with no mark, the activation energies of He and H₂ in SiC:H are six to eight times too high, and in the most methylated SiCOH, He's is about 20% too high and CO₂'s a third of the measured one. So a deposited film may pass a gas far more easily than these cells do.", "known_errors": "These are of the barrier to permeation in r²SCAN+rVV10, with percentages of the values' mean size. A case's cells scatter by 0.42 eV (37%) on average, as a standard deviation, so a median of five is itself rough. In cells of 22 films, nearly all of light elements, eight k-points or single points in a second code (our DFT code) each moved it by under 0.01 eV (under 1%) on average. Relaxing at the final settings moved it by 0.02 eV (1%), mostly through one cell that fell by a fifth. In the learned potential, eight copies of the cell with one molecule lowered it by 0.04 eV (3%) on average, and by up to 0.12 eV, in the 20 that converged. A harder search from another seed gave the same value, to 0.03 eV, in 24 of 28 cells, a lower one in two, a higher one in one, and no path in one. ", "film_alone": {"atoms_in_a_cell": {"Si": 22, "C": 22, "O": 33, "H": 66}, "density_g_per_cm3": 1.49, "median_gap_at_Γ_eV": {"r²SCAN+rVV10": 5.89, "rev-vdW-DF2": 5.12, "PBE0-D3(BJ)": 7.6, "r²SCAN": 6.04}}, "definitions": "A cell's path is the lowest that was found on which the gas can go on without end, in any one direction, through the periodic film. A window is a narrow place between two voids, and a top is a maximum of the energy along a path. The barrier to permeation is the highest top's energy minus the free gas's, and is negative where the whole path lies below that. The barrier to diffusion is that top's energy minus the cell's lowest site's, for a gas that has come to equilibrium among the sites. The gas has to stay whole, with no new covalent bond, though it may bind to a metal's ion, and H₂O, NH₃, HF and H₂ to any cation. Nothing here includes pinholes, cracks, grain boundaries, pores wider than a cell or transport after a reaction, any of which can carry far more in a real film. The potential searched the windows, dropping any hop in which the gas reacts, and it alone shows that a path joins up. DFT converged those of its tops that could be the highest, and their rivals, and then relaxed to both sides of the highest. A ring is a loop of the film's bonds at that top. The gas is followed in straight lines from the top to the minima on both sides, and may cross the smallest ring well before or after the top, which counts only if that ring is still whole. A larger ring is also named if one was found around the gas at the top. A top's lowest vibration is taken for the one along the path, and is left out. The gas's vibrations are harmonic, with the film held. One whose force constant is negative or under 0.05 eV/Å² is listed as soft, and is raised to that wherever it's used. The film's strain energy is that of its atoms as they stand, with the gas taken away, minus the relaxed film's. Two of the film's atoms count as bonded up to 0.33 Å beyond their covalent radii's sum, but not a metal to a metal, Si or Ge, nor two cations that only share an edge. A bond is listed as broken or made only if their distance also changes by more than 0.5 Å.", "cells_with_a_value": 5, "doubts": ["Some of these results are doubtful; see the notes after them."], "median_barrier_to_permeation_eV": {"r²SCAN+rVV10": 0.32, "rev-vdW-DF2": 0.46, "PBE0-D3(BJ)": 0.35, "r²SCAN": 0.58}, "methods_with_dispersion_agree_on_that": {"on_the_sign": true, "spread_eV": 0.14, "as_a_percent_of_r²SCAN+rVV10's": 44}, "median_barrier_to_diffusion_eV": {"r²SCAN+rVV10": 0.57, "rev-vdW-DF2": 0.63, "PBE0-D3(BJ)": 0.59, "r²SCAN": 0.59}, "r²SCAN+rVV10's_medians_with_the_gas's_zero-point_energy_eV": {"permeation": 0.33, "diffusion": 0.57}, "rough_permeability": {"about": "By transition-state theory at each cell's highest top alone: (kT/h) × (q_top/q_gas) × exp(−E/kT) × L²/(3V) ÷ RT. E is the barrier to permeation with no zero-point energy, L the path's repeat and V the cell's volume. q_top is the partition function of the gas's vibrations there, less the lowest, and q_gas the free ideal gas's in a unit volume, both from the bottoms of their wells. Every method takes r²SCAN+rVV10's vibrations. For a dilute gas, the flux through a film is this times the difference in pressure, divided by the thickness. It leaves out other paths and tops, tunnelling, the film's own motion and any change in the film on heating. It's therefore uncertain by a power of ten at best, and by many where the barrier is high, the film is cold or the cells differ.", "median_log10_of_mol_per_m_s_Pa": {"25 °C": {"r²SCAN+rVV10": -19.7, "rev-vdW-DF2": -21.9, "PBE0-D3(BJ)": -20.2, "r²SCAN": -24.0}, "200 °C": {"r²SCAN+rVV10": -17.6, "rev-vdW-DF2": -19.0, "PBE0-D3(BJ)": -17.9, "r²SCAN": -20.3}, "400 °C": {"r²SCAN+rVV10": -16.5, "rev-vdW-DF2": -17.4, "PBE0-D3(BJ)": -16.7, "r²SCAN": -18.4}}, "r²SCAN+rVV10's_in_each_cell": {"25 °C": [-20.3, -26.0, -19.7, -17.3, -18.5], "200 °C": [-17.9, -21.6, -17.6, -16.0, -16.8], "400 °C": [-16.7, -19.3, -16.5, -15.3, -16.0]}}, "by_cell": {"cell 1": {"search": "The potential tried 73 windows and relaxed 33 hops among 52 sites, in 21,834 force calls. The path repeats after 12.0 Å. DFT was run at 7 of its 10 tops, and at 3 of rival paths.", "highest_top": {"energy_above_the_free_gas_eV": {"r²SCAN+rVV10": 0.36, "rev-vdW-DF2": 0.46, "PBE0-D3(BJ)": 0.4, "r²SCAN": 0.61}, "r²SCAN+rVV10": {"it_is": "the highest of a few structures that were relaxed across the path, as no saddle converged near the proposed one", "zero-point_energy_above_the_free_gas's_eV": 0.01, "gas's_wavenumbers_per_cm": [70, 90], "nearest_contacts_Å": "Kr···H 2.71, Kr···H 2.79, Kr···H 2.79, Kr···H 2.94, Kr···H 3.05, Kr···H 3.07", "gas's_Bader_charge": 0.01, "from_its_centre_to_the_untouched_film's_nearest_atom_Å": 1.68, "film's_largest_move_Å": "H 1.26", "film's_strain_energy_eV": 0.47, "film's_bonds_changed": "none", "film's_atoms_within_4_Å_of_that_centre": "H -2.35 -1.30 0.41; H 0.92 2.56 0.61; H 2.27 -0.04 -1.63; H 1.55 -1.63 -1.90; H -0.83 -0.61 2.87; H -1.31 -2.54 1.11; H -2.51 1.33 1.17; H -2.75 1.03 -1.23; H -1.19 2.24 1.92; C 2.09 -0.81 -2.38; H -1.61 2.19 -1.94; H 1.36 2.09 2.26; C -2.34 -2.30 0.82; C 1.71 2.60 1.36; H 0.40 -1.87 2.98; O 3.40 0.27 1.08; O -0.30 0.26 -3.56; C -2.44 1.50 -2.17; C -2.27 2.07 1.94; C -0.16 -1.13 3.56; H 0.71 2.92 -2.35; Si 3.29 1.87 0.76; Si -1.92 0.26 -3.42"}}, "barrier_to_diffusion_eV": {"r²SCAN+rVV10": 0.58, "rev-vdW-DF2": 0.63, "PBE0-D3(BJ)": 0.59, "r²SCAN": 0.59}}, "cell 2": {"search": "The potential tried 72 windows and relaxed 15 hops among 46 sites, in 15,241 force calls. The path repeats after 11.8 Å. DFT was run at 1 of its 3 tops, and at 2 of rival paths.", "highest_top": {"energy_above_the_free_gas_eV": {"r²SCAN+rVV10": 0.69, "rev-vdW-DF2": 0.83, "PBE0-D3(BJ)": 0.71, "r²SCAN": 0.95}, "r²SCAN+rVV10": {"it_is": "a converged saddle", "zero-point_energy_above_the_free_gas's_eV": 0.01, "gas's_wavenumbers_per_cm": [80, 120], "nearest_contacts_Å": "Kr···H 2.66, Kr···H 2.71, Kr···H 2.76, Kr···H 2.81, Kr···H 2.82, Kr···H 2.85", "gas's_Bader_charge": 0.01, "from_its_centre_to_the_untouched_film's_nearest_atom_Å": 1.96, "film's_largest_move_Å": "H 1.61", "film's_strain_energy_eV": 0.5, "film's_bonds_changed": "none", "film's_atoms_within_4_Å_of_that_centre": "H -0.02 -0.71 -2.56; H 0.08 -2.71 0.05; H 1.33 0.44 -2.38; H -1.72 0.07 2.22; H 2.39 0.62 1.35; H -1.96 -1.90 -0.85; H -0.33 -0.90 2.74; H -2.14 1.86 -0.67; H 1.72 -2.34 -0.49; H -2.73 0.94 0.73; O 0.05 2.54 1.64; C 0.87 -0.30 -3.04; H 1.65 -0.22 2.72; C -2.54 1.94 0.34; C 0.96 -3.12 -0.44; C 2.16 0.70 2.41; C -1.30 -0.50 3.05; H 3.21 0.83 -0.46; H 1.07 3.17 -0.75; H -0.13 2.99 -2.05; Si -1.48 3.04 1.37; H 1.59 -1.12 -3.16; Si 1.18 2.22 2.77; H 0.67 -3.40 -1.46; C -2.59 -2.78 -0.70"}}, "barrier_to_diffusion_eV": {"r²SCAN+rVV10": 0.84, "rev-vdW-DF2": 0.97, "PBE0-D3(BJ)": 0.85, "r²SCAN": 0.87}, "the_step_across_that_top_in_r²SCAN+rVV10": {"gas's_move_Å": 6.1, "film's_largest_move_Å": 1.9, "smallest_ring_found_that_the_gas_passes_through": "our search found none, but can miss a large one", "top_above_the_minima_on_its_two_sides,_at_the_relaxations'_settings_eV": [0.87, 0.52]}}, "cell 3": {"search": "The potential tried 74 windows and relaxed 42 hops among 61 sites, in 26,288 force calls. The path repeats after 11.9 Å. DFT was run at 2 of its 6 tops, and at 10 of rival paths.", "highest_top": {"energy_above_the_free_gas_eV": {"r²SCAN+rVV10": 0.32, "rev-vdW-DF2": 0.46, "PBE0-D3(BJ)": 0.35, "r²SCAN": 0.58}, "r²SCAN+rVV10": {"it_is": "the highest of a few structures that were relaxed across the path, as no saddle converged near the proposed one", "zero-point_energy_above_the_free_gas's_eV": 0.01, "gas's_wavenumbers_per_cm": [70, 110], "nearest_contacts_Å": "Kr···H 2.78, Kr···H 2.83, Kr···O 3.01, Kr···O 3.09, Kr···H 3.14, Kr···H 3.20", "gas's_Bader_charge": 0.01, "from_its_centre_to_the_untouched_film's_nearest_atom_Å": 1.68, "film's_largest_move_Å": "H 1.93", "film's_strain_energy_eV": 0.41, "film's_bonds_changed": "none", "film's_atoms_within_4_Å_of_that_centre": "H -1.94 1.91 0.56; H 2.82 -0.04 -0.31; O 1.14 0.08 -2.79; O -1.99 -0.93 2.16; H 0.33 2.74 -1.49; H -1.23 -1.36 -2.63; H 2.07 1.72 1.77; H 1.95 2.49 -0.82; H 0.89 2.91 1.19; O 1.43 -2.95 -0.08; O 0.03 -2.60 2.11; Si -2.09 0.60 2.68; C -2.66 1.74 1.36; O -0.63 1.01 3.26; H 2.34 -0.42 2.54; C 1.39 2.72 -1.73; C 1.48 2.59 2.06; C 3.51 -0.88 -0.35; C -0.57 -2.15 -3.00; H -2.64 -2.39 -1.10; H -0.54 -2.94 -2.24; Si 2.73 -2.45 -0.94; Si 1.12 -1.47 -3.33; H -3.60 -1.30 -0.07; Si 1.79 1.53 -3.07; Si -1.49 -2.40 2.63; H -3.58 1.35 0.90; Si 1.10 -3.57 1.39"}}, "barrier_to_diffusion_eV": {"r²SCAN+rVV10": 0.57, "rev-vdW-DF2": 0.72, "PBE0-D3(BJ)": 0.61, "r²SCAN": 0.62}}, "cell 4": {"search": "The potential tried 72 windows and relaxed 19 hops among 44 sites, in 12,080 force calls. The path repeats after 12.4 Å. DFT was run at 2 of its 5 tops, and at 0 of rival paths.", "highest_top": {"energy_above_the_free_gas_eV": {"r²SCAN+rVV10": 0.19, "rev-vdW-DF2": 0.26, "PBE0-D3(BJ)": 0.2, "r²SCAN": 0.4}, "r²SCAN+rVV10": {"zero-point_energy_above_the_free_gas's_eV": 0.01, "gas's_wavenumbers_per_cm": [70, 90], "nearest_contacts_Å": "Kr···H 2.71, Kr···H 2.75, Kr···H 2.97, Kr···H 2.98, Kr···H 3.01, Kr···H 3.02", "gas's_Bader_charge": 0.0, "from_its_centre_to_the_untouched_film's_nearest_atom_Å": 1.63, "film's_largest_move_Å": "H 1.28", "film's_strain_energy_eV": 0.21, "film's_bonds_changed": "none", "film's_atoms_within_4_Å_of_that_centre": "H 0.27 1.97 1.84; H -2.10 -0.91 -1.53; H -0.84 -2.10 1.93; H 0.58 1.53 -2.49; H 0.92 -2.06 1.99; H 0.41 -0.17 -2.98; H 2.01 1.71 1.63; C 1.23 1.93 2.37; H 2.01 0.49 -2.58; C 1.05 0.72 -3.05; C -2.37 -1.96 -1.40; H -2.64 -2.12 -0.35; C 0.05 -2.71 2.08; O 0.05 -3.41 -0.69; H 1.19 1.10 3.09; H -2.15 -0.85 2.86; H -1.25 2.93 -1.92; Si -1.02 -3.14 -1.88; H -3.49 -0.59 1.73"}}, "barrier_to_diffusion_eV": {"r²SCAN+rVV10": 0.39, "rev-vdW-DF2": 0.44, "PBE0-D3(BJ)": 0.4, "r²SCAN": 0.4}, "the_step_across_that_top_in_r²SCAN+rVV10": {"gas's_move_Å": 5.9, "film's_largest_move_Å": 0.9, "smallest_ring_found_that_the_gas_passes_through": "our search found none, but can miss a large one", "top_above_the_minima_on_its_two_sides,_at_the_relaxations'_settings_eV": [0.4, 0.33]}}, "cell 5": {"search": "The potential tried 72 windows and relaxed 43 hops among 62 sites, in 21,116 force calls. The path repeats after 11.8 Å. DFT was run at 5 of its 9 tops, and at 7 of rival paths. It found a dip beside the highest, and so searched on beyond that.", "highest_top": {"energy_above_the_free_gas_eV": {"r²SCAN+rVV10": 0.25, "rev-vdW-DF2": 0.28, "PBE0-D3(BJ)": 0.29, "r²SCAN": 0.5}, "r²SCAN+rVV10": {"it_is": "a converged saddle", "zero-point_energy_above_the_free_gas's_eV": 0.01, "gas's_wavenumbers_per_cm": [80, 90], "nearest_contacts_Å": "Kr···H 2.79, Kr···H 2.82, Kr···H 2.87, Kr···H 2.89, Kr···H 2.93, Kr···O 3.07", "gas's_Bader_charge": 0.01, "from_its_centre_to_the_untouched_film's_nearest_atom_Å": 1.75, "film's_largest_move_Å": "H 1.91", "film's_strain_energy_eV": 0.31, "part_of_that_which_stays_once_the_film_is_relaxed_without_the_gas_eV": 0.04, "film's_bonds_changed": "none", "film's_atoms_within_4_Å_of_that_centre": "H -2.76 -0.26 -0.34; H 1.28 -1.03 2.29; H -0.33 -0.50 2.81; H 0.55 -1.52 -2.40; H -2.53 1.47 -0.03; O 2.73 0.52 -1.30; H -0.06 0.51 -3.04; H 0.17 2.11 -2.32; C 0.46 -1.23 2.98; C -3.24 0.64 0.04; H 2.80 0.42 1.81; C 0.58 1.40 -3.05; H -0.89 3.31 0.67; H 3.13 -1.20 1.17; O -0.91 -3.18 1.34; C 3.55 -0.20 1.31; Si 2.37 1.07 -2.77; C 0.79 -2.48 -2.86; H 1.33 2.14 3.01"}}, "barrier_to_diffusion_eV": {"r²SCAN+rVV10": 0.43, "rev-vdW-DF2": 0.42, "PBE0-D3(BJ)": 0.44, "r²SCAN": 0.44}, "the_step_across_that_top_in_r²SCAN+rVV10": {"gas's_move_Å": 3.3, "film's_largest_move_Å": 1.0, "smallest_ring_found_that_the_gas_passes_through": "our search found none, but can miss a large one", "top_above_the_minima_on_its_two_sides,_at_the_relaxations'_settings_eV": [0.24, 0.0]}}}, "notes_on_the_results": {"doubts": ["Across cell 1's highest top the gas's centre moves only 0.1 Å, so there it only turns or shifts, and a lower path may avoid that.", "The relaxations from the two sides of cell 3's highest top ended in about the same place, so DFT hasn't shown what it joins.", "In r²SCAN+rVV10 the gas stops in a dip beside cell 5's highest top, and the top beyond that dip wasn't found, so the value is only a lower bound for that path.", "In cell 5, r²SCAN+rVV10 confirmed no saddle at 2 of the path's tops, and slid well aside and below the proposal there, so the value may be too low."]}, "run_times": ["r²SCAN+rVV10 relaxation and vibrations of the free gas, in VASP (1 atoms): 47 s on 16 vCPUs (AMD EPYC).", "single points in r²SCAN+rVV10, then rev-vdW-DF2, then r²SCAN, then PBE0-D3(BJ), in VASP, 16 runs (1 to 144 atoms): 177 to 1,668 s each on 16 vCPUs (AMD EPYC, Intel Xeon).", "r²SCAN+rVV10 relaxation of the film alone, in VASP, 14 runs (143 atoms): 229 to 938 s each on 16 vCPUs (AMD EPYC, Intel Xeon).", "the search for sites and paths with the learned potential PET-MAD-S 1.6, 5 runs (144 atoms): 2,939 to 8,272 s each on 16 vCPUs (AMD EPYC, Intel Xeon).", "r²SCAN+rVV10 relaxation of the gas at a site, in VASP, 19 runs (144 atoms): 199 to 862 s each on 16 vCPUs (AMD EPYC, Intel Xeon).", "r²SCAN+rVV10 search for the saddle at a top, in VASP, 40 runs (144 atoms): 340 to 2,632 s each on 16 vCPUs (AMD EPYC, Intel Xeon).", "r²SCAN+rVV10 relaxations from both sides of the highest top, in VASP, 5 runs (144 atoms): 1,061 to 2,717 s each on 16 vCPUs (AMD EPYC, Intel Xeon).", "single points in r²SCAN+rVV10, in VASP, 10 runs (143 atoms): 215 to 471 s each on 16 vCPUs (AMD EPYC, Intel Xeon).", "r²SCAN+rVV10 vibrations of the gas in the held film, in VASP, 10 runs (144 atoms): 285 to 1,037 s each on 16 vCPUs (AMD EPYC, Intel Xeon)."]}